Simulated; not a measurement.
{"formula": "Sr2Pb2Cu3CmO8", "space_group": "P2/m", "property": "band gap", "method": {"name": "HSE06, without phonons or spin–orbit coupling", "program": "dft", "known_error": "We have no test on such magnets, and in our tests on four magnetic dioxides of actinides HSE06 missed the measured gap by 0.3 eV on average."}, "notes": ["Whether the gap is direct is judged in the zone of the magnetic cell, which is twice as large as the crystal's primitive cell and folds its bands.", "Spin–orbit coupling, which is left out, may narrow this gap.", "In our tests on 186 insulators with lead, it took 0.3 eV off the gap in the median, and up to 1.4.", "HSE06 with spin–orbit coupling isn't set up here for magnets.", "The remaining notes are on the crystal's structure and ground state.", "Nearly all the compounds of Cm from which the hull is built are copies of like elements' compounds, so a missing competing phase is likelier than usual.", "r²SCAN binds monovalent Cu in oxides too weakly against divalent Cu and the metal, by about 0.1 eV for each Cu atom in our test against measurement. So it makes Cu₂O unstable against CuO and Cu, though the real one is stable.", "The ground state's band edges weren't searched for again with spin–orbit coupling, so its gap with that may be too wide. The ground state's two gaps alone don't show whether spin–orbit coupling has inverted the bands.", "r²SCAN can choose the wrong magnetic order, or give one to a crystal that really has none."], "values": {"band_gap_eV": 2.15, "gap_type": "indirect, but nearly direct", "least_direct_gap_eV": 2.17, "band_gap_with_spin_orbit_eV": null}, "structure": {"cell": {"a": 3.856, "b": 3.828, "c": 15.812, "beta": 90.79}, "sites": [["Sr", "2m", 0.0142, 0, 0.7226], ["Pb", "2n", 0.4949, 0.5, 0.8889], ["Cu", "1a", 0, 0, 0], ["Cu", "2n", 0.4936, 0.5, 0.3917], ["Cm", "1c", 0, 0, 0.5], ["O", "2m", 0.095, 0, 0.8858], ["O", "2m", 0.4945, 0, 0.4029], ["O", "2n", 0.0057, 0.5, 0.5978], ["O", "2n", 0.4842, 0.5, 0.2474]], "relaxed_in": "r²SCAN", "starting_structure": "a guess, made by putting other elements into another crystal's structure, with its cell estimated from like compounds, by learned potentials and a fit to DFT's volumes"}, "ground_state": {"method": "r²SCAN", "program": "dft", "energy_above_hull_meV_per_atom": 12, "band_gap_eV": 0.43, "band_gap_with_spin_orbit_eV": 0.3, "magnetic_order": "antiferromagnetic"}, "notes_on_the_results": {"notes": ["The remaining notes are on the crystal's structure and ground state.", "The crystal's relaxation began in space group P-1 with 16 atoms in the primitive cell, and ended within 0.03 Å of the higher symmetry of space group P2/m."]}, "run_times": {"this_property": ["HSE06 single point with band energies (32 atoms, 16 k-points, bands at 4 k-points, spin-polarised): 12 min on 32 vCPUs (Intel Xeon)."]}}